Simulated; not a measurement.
{"reaction": "SbH2(iPr) → SbH2 + iPr", "what": "Loss of iPr from dihydrido(isopropyl)antimony as a radical, in the gas", "ligands": {"iPr": "isopropyl"}, "about": "Each species is calculated as one uncharged molecule in vacuum, in its lowest form found, whatever its form in a real solid, liquid or vapour. Molecules are chosen to fill series, and some have never been made.", "series": ["Loss of iPr from MH2(iPr) as a radical, in the gas", "Loss of X from SbH2X as a radical, in the gas", "Loss of iPr from Sb(iPr)Z2 as a radical, in the gas"], "method": {"program": "The DFT code, in Gaussian basis sets, with all electrons and scalar relativity (X2C).", "structures": "Shapes, conformers and spins were searched with the learned potential OrbMol-v2. The lowest few of each spin were then relaxed in PBE0-D3(BJ), which also gave the harmonic vibrations. That used x2c-TZVPPall on C and H, and the energies' basis on other atoms.", "energies": "Single points on those structures, each with a search for lower electronic states, in x2c-TZVPPall (quadruple zeta from K on) with added diffuse functions, and with no counterpoise correction. Open shells are unrestricted, and so is a singlet where that lowers it. Each species has the spin that is lowest in ωB97M-V, which is the main method. ωB97M(2) is a double hybrid.", "CCSD(T)": "On restricted Hartree–Fock orbitals, in x2c-TZVPPall, plus MP2's change on going to x2c-QZVPPall with added diffuse functions. Hf to Hg instead have cc-pwCVTZ-PP and cc-pwCVQZ-PP, with core potentials. The valence is correlated, with any shells just under it, and the rest is frozen. It isn't extrapolated to a complete basis.", "thermal_terms": "An ideal gas at 1 bar, of rigid rotors with PBE0-D3(BJ)'s unscaled harmonic vibrations. The entropy of modes under about 100 cm⁻¹ is damped by Grimme's formula. Only one conformer counts, so entropies and free energies of floppy molecules are rough. All the methods share these terms, and the spin–orbit shift.", "charges_and_bond_orders": "Intrinsic charges and spin populations come from the DFT code's own form of intrinsic atomic orbitals, and bond orders are Wiberg–Mayer indices in similar orbitals.", "spin_orbit_coupling": "Its shift is that of self-consistent two-component PBE0, in a triple-zeta basis with spin–orbit core potentials on heavy atoms. A light degenerate radical has its first-order lowering instead, and a free F, Cl or Br atom has its hydride's shift plus that lowering (an atom's from the DFT code's built-in PBE atom)."}, "check_against_measurements": "On 36 measured main-group bond enthalpies (nearly all to H, halogens or alkyls, and none of them to Ga or In), ωB97M-V is off by a mean of 10 kJ/mol (3.1%), and passes the marks that were set beforehand. Its changes between like molecules are 18% off, and 40 of the 40 clear ones have the right sign. The other methods' mean errors are PBE0-D3(BJ) 4.7% on 39, r²SCAN-D4 5.4% on 39, ωB97M(2) 3.3%, CCSD(T) 3.3% on 38. Cases that the two ωB97M functionals were probably fitted to don't count for those.", "check_of_the_search": "Of 139 random reactions that were searched again, with 2.5 times the effort and other random starts, 0 of 263 species and 2 of 32 saddles came out over 4 kJ/mol lower. The largest fall in a barrier was 41 kJ/mol (13%). The reaction enthalpies moved by a mean of 0.1 kJ/mol (0.04%). That leaves out 1 whose repeat hadn't ended.", "products_less_reactants": {"enthalpy_at_298_K_kJ_per_mol": {"ωB97M-V": 209.5, "PBE0-D3(BJ)": 203.8, "r²SCAN-D4": 186.8, "ωB97M(2)": 220.6, "CCSD(T)": 217.5}, "agreement": "The 5 values agree on its sign. They span 34 kJ/mol, or 16% of ωB97M-V's.", "its_parts_kJ_per_mol": {"ωB97M-V electronic energy": 225.3, "spin–orbit shift": -0.7, "PBE0-D3(BJ) zero-point energy": -20.9, "heating to 298 K": 5.9}, "PBE0-D3(BJ)_entropy_at_298_K_J_per_mol_K": 172, "ωB97M-V_Gibbs_energy_at_1_bar_kJ_per_mol": {"298 K": 158, "500 K": 124, "700 K": 90}, "D3(BJ)_dispersion's_part_of_PBE0's_value_kJ_per_mol": 11.9}, "the_broken_bond_in_PBE0-D3(BJ)": {"ligand": "iPr", "distances_Å": {"Sb–C": 2.183}, "bond_order": 0.93, "relaxed_force_constant_N_per_m": 184, "ligand's_intrinsic_charge_e": -0.17, "ligand's_Bader_charge_e": -0.28, "electronic_energy_to_part_the_unrelaxed_fragments_kJ_per_mol": 250, "their_relaxation_afterwards_kJ_per_mol": {"the rest": 0, "the ligand": -31}}, "ceilings_on_the_rate": {"method": "A rough ceiling, as no path was searched: the equilibrium constant, times the rate at which the two products would rejoin if every collision of hard spheres 5 Å across did so, and at most kT/h. A barrier to rejoining, a change of spin or the need to line up makes the real rate lower, perhaps by powers of ten. It's the forward rate alone, in the high-pressure limit, so a small molecule at a reactor's pressure can be far slower, and a surface far faster. The rates aren't checked against measurements, and an error of 10 kJ/mol changes one 8-fold at 300 °C. The methods share their entropies, whose error can be tenfold too, and isn't in the spread.", "200 °C": {"log10_of_the_rate_per_s": {"ωB97M-V": -4.3, "PBE0-D3(BJ)": -3.7, "r²SCAN-D4": -1.8, "ωB97M(2)": -5.5, "CCSD(T)": -5.2}, "spread_across_methods_in_powers_of_ten": 3.7, "in_ωB97M-V": {"set_by": "the products' parting", "ΔH_kJ_per_mol": 209, "log10_of_the_prefactor_of_exp(−ΔH/RT)_per_s": 18.8}}, "300 °C": {"log10_of_the_rate_per_s": {"ωB97M-V": -0.3, "PBE0-D3(BJ)": 0.2, "r²SCAN-D4": 1.7, "ωB97M(2)": -1.3, "CCSD(T)": -1.1}, "spread_across_methods_in_powers_of_ten": 3.1, "in_ωB97M-V": {"set_by": "the products' parting", "ΔH_kJ_per_mol": 209, "log10_of_the_prefactor_of_exp(−ΔH/RT)_per_s": 18.7}}, "400 °C": {"log10_of_the_rate_per_s": {"ωB97M-V": 2.4, "PBE0-D3(BJ)": 2.9, "r²SCAN-D4": 4.2, "ωB97M(2)": 1.6, "CCSD(T)": 1.8}, "spread_across_methods_in_powers_of_ten": 2.6, "in_ωB97M-V": {"set_by": "the products' parting", "ΔH_kJ_per_mol": 208, "log10_of_the_prefactor_of_exp(−ΔH/RT)_per_s": 18.6}}}, "species": [{"species": "SbH2(iPr)", "name": "dihydrido(isopropyl)antimony", "formula": "C3H9Sb", "spin": "singlet", "starts_relaxed": {"by the learned potential": 24, "by DFT, until clearly higher": 2}, "in_PBE0-D3(BJ)": {"bonds_to_the_centre": [{"ligand": "H", "count": 2, "distances_Å": {"Sb–H": 1.713}, "bond_order": 0.97, "relaxed_force_constant_N_per_m": 222, "ligand's_intrinsic_charge_e": -0.11}, {"ligand": "iPr", "count": 1, "distances_Å": {"Sb–C": 2.183}, "bond_order": 0.93, "relaxed_force_constant_N_per_m": 184, "ligand's_intrinsic_charge_e": -0.17}], "angles_degrees": {"C–Sb–H": [93, 94], "H–Sb–H": [91]}, "centre's_charge_e": {"intrinsic": 0.38, "Bader": 0.96}, "dipole_moment_D": 1.03, "highest_filled_level_eV": -6.79, "orbital_gap_eV": 6.31, "zero_point_energy_kJ_per_mol": 280.3, "entropy_at_298_K_J_per_mol_K": 349, "strongest_harmonic_infrared_bands_[cm⁻¹,km/mol]": [[613, 30], [826, 31], [1945, 329], [3024, 88], [3094, 47]], "atoms_Å": "Sb 0.000 0.000 0.000; H 1.335 -0.046 -1.073; H 0.791 -1.053 1.094; C -1.637 -1.052 -2.337; C -1.049 -1.602 -1.048; C -0.176 -2.818 -1.294; H -2.293 -0.197 -2.163; H -2.224 -1.821 -2.850; H -0.849 -0.734 -3.025; H -1.863 -1.870 -0.368; H 0.219 -3.235 -0.367; H -0.747 -3.604 -1.801; H 0.675 -2.567 -1.933"}}, {"species": "SbH2", "name": "antimony dihydride", "formula": "H2Sb", "spin": "doublet", "⟨S²⟩_in_ωB97M-V": 0.754, "starts_relaxed": {"by the learned potential": 8, "by DFT, until clearly higher": 3}, "in_PBE0-D3(BJ)": {"bonds_to_the_centre": [{"ligand": "H", "count": 2, "distances_Å": {"Sb–H": 1.712}, "bond_order": 0.99, "relaxed_force_constant_N_per_m": 225, "ligand's_intrinsic_charge_e": -0.09}], "angles_degrees": {"H–Sb–H": [90]}, "centre's_charge_e": {"intrinsic": 0.17, "Bader": 0.66}, "centre's_intrinsic_spin_population": 1.05, "dipole_moment_D": 0.24, "highest_filled_level_eV": -6.38, "orbital_gap_eV": 3.27, "zero_point_energy_kJ_per_mol": 28.4, "entropy_at_298_K_J_per_mol_K": 235, "strongest_harmonic_infrared_bands_[cm⁻¹,km/mol]": [[839, 34], [1955, 329]], "atoms_Å": "Sb 0.000 0.000 0.000; H -0.379 -0.362 1.630; H 1.387 -0.999 0.090"}}, {"species": "iPr", "name": "isopropyl radical", "formula": "C3H7", "smiles": "C[CH]C", "spin": "doublet", "⟨S²⟩_in_ωB97M-V": 0.754}], "run_times": ["search over shapes, conformers and spins, with the learned potential OrbMol-v2, 3 runs (3 to 13 atoms): 12 to 57 s each on 4 vCPUs (AMD EPYC, Intel Xeon).", "PBE0-D3(BJ) relaxations and vibrations, in the DFT code, 3 runs (3 to 13 atoms): 15 to 127 s each on 4 vCPUs (AMD EPYC).", "single points in four functionals, with PBE0's charges and bond orders, in the DFT code, 3 runs (3 to 13 atoms): 16 to 100 s each on 4 vCPUs (AMD EPYC).", "PBE0 single points without and with spin–orbit coupling, in the DFT code, 3 runs (3 to 13 atoms): 6 to 13 s each on 4 vCPUs (AMD EPYC).", "CCSD(T) in a triple-zeta basis, and MP2 in a quadruple-zeta one, in the DFT code (13 atoms): 40 s on 16 vCPUs (AMD EPYC).", "CCSD(T) in a triple-zeta basis, and MP2 in a quadruple-zeta one, in the DFT code (3 atoms): 6 s on 4 vCPUs (AMD EPYC).", "CCSD(T) in a triple-zeta basis, and MP2 in a quadruple-zeta one, in the DFT code (10 atoms): 24 s on 8 vCPUs (AMD EPYC).", "PBE0-D3(BJ) single points of the two unrelaxed fragments, in the DFT code (3 atoms): 5 s on 4 vCPUs (AMD EPYC)."]}